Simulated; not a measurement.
{"property": "capture of carriers at a defect's level", "host": "rutile SnO₂", "formula": "SnO2", "space_group": "P4_2/mnm", "defect": "Ca on a site of Sn", "symbol": "Ca_Sn", "level": "(+2/+1)", "method": "Every value is calculated by DFT, and not measured, in our plane-wave PAW DFT code. Each is under its method's name: the screened hybrid HSE06; DD-r²SCAN, which is r²SCAN with a share of 1/ε∞ = 0.243 of unscreened exact exchange; the middle-range hybrid HISS; or plain r²SCAN, whose gap is too narrow. The cell has 120 sites, on r²SCAN's lattice, with one mean-value k-point and smooth cutoffs centred on 510 eV (HSE06 and HISS) and 540 eV (DD-r²SCAN and r²SCAN). Each charge's start came from a search of many sites, shapes and spins in r²SCAN and HSE06, on an earlier build. HSE06 relaxed those starts. To find two states that a downhill path joins, one charge's structure is then given the other charge and relaxed. Each method relaxed both states at those spins, and followed each along the line through the minima, with closed shells kept unpolarised. Lower electronic states were searched for at both minima's structures, and not at the other points. The points take a looser SCF tolerance than the default, which moved a test's energy by under 0.2 meV. Where the carrier leaves its orbital on the defect, the difference of the two curves is extended as a straight line. Levels have Kumagai and Oba's correction (Phys. Rev. B 89, 195205), and count from that method's own band edges. The ions beyond the cell are added, as a second vibration that a point charge displaces, to the relaxation energies, Huang–Rhys factors, light, barriers and cross-sections. Cross-sections follow Alkauskas, Yan and Van de Walle (Phys. Rev. B 90, 075202), on each method's anharmonic curves. All take HSE06's electron–phonon coupling with the bands within 26 meV of the edge, uncorrected for the cell's charge, and a point charge's Sommerfeld factor at HSE06's harmonic mean mass. That analysis is by our own code. There is no spin–orbit coupling, dispersion term, vibrational entropy or narrowing of the gap by vibrations.", "lab_check": {"result": "This kind missed most of the marks that were set before it was compared with measurements. Only its levels passed. The figures are HSE06's, mostly for Si, Ge and GaN, and no gate oxide or silicon nitride was checked.", "levels": "Passed in HSE06 and DD-r²SCAN, and missed in the other two. 55 of 57 were found, and missed by 0.13 eV on average (10% of the gap), and by up to 0.67. DD-r²SCAN's missed by 0.13, HISS's by 0.18 and r²SCAN's by 0.28. Differences within a host missed by 0.14 eV, which is 90% of their mean size, though those over 0.2 eV had the right sign in 93% of pairs. The only three in oxides (Ga₂O₃ and ZnO) were all about 0.4 eV too shallow (34 to 71% of their depth). HSE06's gaps of GaN and AlN are 8% too narrow, and the other hybrids' 5 to 16% too wide. Oxides' gaps may be further off.", "relaxation_energies": "Missed. 20 were too large by 0.17 eV on average (53% of the measured mean), as an offset and not a factor, and the other hybrids' were larger still. In GaN about 0.07 eV of that comes from how the measured ones are defined. Changes within a host were good to 28%, and those over 0.1 eV had the right sign in 96% of pairs. Ten phonon energies were 37% too low, largely as they leave out the ions beyond the cell.", "light": "Missed. All 16 energies were too low, by 0.45 eV on average (17%; DD-r²SCAN's missed by 12% and HISS's by 11%) and by up to 1.3 in ZnO, though changes over 0.2 eV within a host all had the right sign. Ten widths in GaN were within 11% on average, but their order was unreliable.", "cross_sections": "Missed badly. 30 of 44 got a value. The 16 that release under three times their relaxation energy were off by a median factor of 10, and by up to 10⁵. The other 14 were off by a median factor of about 6,000, and by up to 10¹⁰ or more, nearly all too low, as were all 7 at attractive centres.", "barriers": "Missed. The cross-sections' own had a value for only 11, which missed by 0.02 eV on average, or as much as their size. Of the 16 classical barriers on the curves, 8 were under 0.1 eV, and the rest were 0.12 to 2.3 eV. So a high barrier or a small cross-section here doesn't show that the real capture is slow."}, "known_error": "A random sample, of 69 levels of 25 defects, was repeated in HSE06 in a cell about twice as large, at one k-point. In gaps over 2 eV the levels moved by 0.3% of the gap on average, the relaxation energies by 1.5% of their mean and the barriers by 5% of theirs. In narrower gaps those were 1.3%, 7% and 27%, the last mostly in a few cases. Cross-sections typically moved under twofold, but at worst by over 10⁵ (in Ge). By the later, fuller set of those repeats, about one in nine distances between the minima, and one in seven Huang–Rhys factors, moved by 10% or more. Searching 26 crossings in all coordinates changed their barriers by about 20% of their mean, and lowered 5 by over 0.1 eV. In a small cell, VASP's HSE06 repeated 172 sums of the two relaxation energies to 0.3% of their mean in the wider gaps, and to 0.5% in the narrower. In one more it ended in another electronic state, and was 55% higher. A barrier that rests on an extended curve is rough. Searching 61 defects again, with three times the random moves, found a lower state at 7 of their 183 stable charges (4%).", "definitions": "Q is the mass-weighted distance along the straight line from the higher charge's minimum (x = 0) to the lower's (x = 1). A charge's relaxation energy is its energy at the other's structure above its own minimum. Its phonon energy is from the cell's curvature along Q about that minimum, and its Huang–Rhys factor counts the phonons in its relaxation. A barrier on the curves is the least classical energy at which the two states meet, with the carrier at its band's edge. Tunnelling or a crossing off the line can make a real activation energy far lower, and a repulsive centre's field adds to it. Marcus's is (released − λ)²/4λ, for the mean relaxation energy λ, where the two are within twofold. A capture is inverted if it releases more than the final charge's relaxation energy. Light's energies are vertical ones, between the level and that band's edge. They're given where they lie in the gap and both charges keep the carrier on the defect, and don't show that it glows. A width is at half height, for a Gaussian. It takes one vibration along the line for all those in the cell, and so is narrower than they would give wherever soft and stiff ones both take part. A cross-section is for direct capture by many phonons alone, into one final structure, and is the coefficient over √(3kT/m), with the density-of-states mass. It leaves out capture through excited or hydrogen-like states, other vibrations, Auger capture and light, so a real one can be far larger. The carrier is taken to be in its band, though many oxides trap holes by themselves. A host's atom between the sites, with an empty site beside it, has sometimes just swung aside by about 1 Å, with its bonds whole. A small v is a vacancy.", "notes_with_values_in_HSE06_unless_they_name_another_method": ["Some of these results are doubtful; see the notes after them."], "band_gap_eV": {"HSE06": 2.86, "DD-r²SCAN": 3.99, "HISS": 4.05, "r²SCAN": 1.78}, "level_above_valence_band_eV": {"HSE06": -0.01, "DD-r²SCAN": 0.61, "HISS": 0.6}, "distance_between_the_minima_u½Å": {"HSE06": 3.06, "DD-r²SCAN": 3.15, "HISS": 3.23}, "longest_move_of_an_atom_Å": {"HSE06": 0.15, "DD-r²SCAN": 0.16, "HISS": 0.16}, "part_of_each_relaxation_energy_from_ions_beyond_the_cell_eV": 0.28, "states": [{"charge": 2, "net_spin_μB": 2, "structure_in_HSE06": "One Ca lies on a 6-fold site of Sn, with 6 O at 2.17 to 2.30 Å.", "relaxation_is_a_rough_one_from_an_extended_curve_in": "HSE06 and DD-r²SCAN", "relaxation_energy_eV": {"HSE06": 1.05, "DD-r²SCAN": 1.2, "HISS": 1.32}, "phonon_energy_meV": {"HSE06": 26, "DD-r²SCAN": 28, "HISS": 28}, "Huang_Rhys_factor": {"HSE06": 33.0, "DD-r²SCAN": 37.0, "HISS": 40.0}}, {"charge": 1, "net_spin_μB": 3, "structure_in_HSE06": "One Ca lies on a 6-fold site of Sn, with 6 O at 2.16 to 2.36 Å.", "relaxation_is_a_rough_one_from_an_extended_curve_in": "HSE06", "relaxation_energy_eV": {"HSE06": 1.19, "DD-r²SCAN": 1.35, "HISS": 1.43}, "phonon_energy_meV": {"HSE06": 31, "DD-r²SCAN": 32, "HISS": 32}, "Huang_Rhys_factor": {"HSE06": 33.0, "DD-r²SCAN": 37.0, "HISS": 39.0}}], "electron_capture": {"reaction": "Ca_Sn(+2) + e⁻ → Ca_Sn(+1)", "centre": "attractive", "energy_released_eV": {"HSE06": 2.87, "DD-r²SCAN": 3.37, "HISS": 3.45}, "barrier_rests_on_an_extended_curve_in": "HSE06, DD-r²SCAN and HISS", "barrier_on_the_curves_eV": {"HSE06": "0.4 to 0.6, by whether the extension is straight or follows the carrier's eigenvalue, whose 0.4 is usually the nearer"}, "Marcus's_barrier_eV": {"HSE06": 0.68, "DD-r²SCAN": 0.86, "HISS": 0.79}, "emitted_light_eV": {"DD-r²SCAN": 2.03, "HISS": 2.02}, "its_width_at_0_K_eV": {"DD-r²SCAN": 0.53, "HISS": 0.55}, "no_cross_section": "No usable electron–phonon coupling was obtained."}, "hole_capture": {"reaction": "Ca_Sn(+1) + h⁺ → Ca_Sn(+2)", "centre": "repulsive", "energy_released_eV": {"HSE06": -0.01, "DD-r²SCAN": 0.61, "HISS": 0.6}, "barrier_rests_on_an_extended_curve_in": "HSE06 and DD-r²SCAN", "barrier_on_the_curves_eV": {"DD-r²SCAN": 0.08}, "Marcus's_barrier_eV": {"HSE06": 0.29, "DD-r²SCAN": 0.09, "HISS": 0.11}, "absorbed_light_that_frees_the_carrier_eV": {"DD-r²SCAN": 1.96, "HISS": 2.03}, "no_cross_section": "No usable electron–phonon coupling was obtained."}, "agreement_between_methods": {"the_level_lies": {"outside the gap": "HSE06", "in the gap's lower half": "DD-r²SCAN and HISS"}, "the_lower_barrier_on_the_curves_is": {"the hole's": "DD-r²SCAN and HISS"}, "the_electron's_capture_is": {"inverted": "HSE06, DD-r²SCAN and HISS"}, "the_hole's_capture_is": {"not inverted": "HSE06, DD-r²SCAN and HISS"}, "range_of_λ_among_the_hybrids_as_percent_of_its_mean": 20}, "atoms_in_HSE06": {"orbital_that_takes_the_carrier": "By Löwdin's projections at x = 0.5 and one k-point, which can make like atoms differ, it has 71% on O3 (mostly p), and 4% on the half of the atoms that is furthest from the defect.", "bonds_and_near_distances_that_change_most_Å_from_+2_to_+1": ["Sn2–O3 2.142 → 1.990", "Sn1–O3 2.099 → 1.966", "O3–Ca1 2.295 → 2.163", "Sn2–O10 1.989 → 2.058", "O6–Ca1 2.296 → 2.365", "Sn1–O9 2.003 → 2.067"], "columns": "atom | place at x = 0, in Å from the defect's middle | move to x = 1, in Å | moments at x = 0 and 1, in μB | Bader charges likewise", "nearest_atoms": ["Ca1 | 0.00 0.00 0.00 | -0.10 0.10 0.04 | 0.02 0.03 | 1.62 1.61", "O1 | -1.51 -1.56 0.00 | 0.01 -0.02 -0.02 | 0.02 0.03 | -1.32 -1.32", "O2 | 1.51 1.56 0.00 | 0.04 -0.03 -0.02 | 0.02 0.03 | -1.32 -1.32", "O3 | -1.00 1.00 1.81 | 0.00 0.00 -0.01 | -0.82 0.00 | -0.78 -1.33", "O4 | -1.00 1.00 -1.81 | -0.01 0.01 -0.04 | 0.82 0.81 | -0.78 -0.79", "O5 | 1.00 -1.00 1.81 | -0.01 0.01 -0.03 | 0.82 0.84 | -0.78 -0.77", "O6 | 1.00 -1.00 -1.81 | -0.03 0.02 0.05 | 0.82 0.83 | -0.78 -0.77", "Sn1 | 0.00 0.00 3.36 | -0.09 0.09 -0.08 | 0.00 0.01 | 2.63 2.63", "Sn2 | -2.51 2.51 1.60 | 0.10 -0.10 0.02 | -0.01 0.00 | 2.63 2.64", "O7 | -3.32 1.47 3.19 | -0.05 0.03 0.04 | -0.02 0.00 | -1.30 -1.32", "O8 | -1.50 3.32 3.19 | -0.03 0.04 0.04 | -0.02 0.00 | -1.30 -1.32", "O9 | 0.95 -0.94 4.85 | -0.04 0.03 -0.07 | 0.00 0.00 | -1.31 -1.31", "O10 | -3.91 3.92 1.59 | 0.05 -0.06 0.00 | 0.00 0.00 | -1.32 -1.31"]}, "curves_in_HSE06": {"columns": "x | Q in u½Å | the cell's energy in eV above its own minimum, of Ca_Sn(+2) | of Ca_Sn(+1). Brackets mark a point that the curve leaves out, as one charge's electrons are changing their state there or before it, and a dash one that wasn't obtained.", "points": ["-1.88 | -5.76 | 2.591 | (3.360)", "-1.36 | -4.18 | 1.391 | (2.199)", "-0.88 | -2.71 | 0.594 | (1.430)", "-0.43 | -1.31 | 0.142 | (0.988)", "0.00 | 0.00 | 0.000 | (0.794)", "0.25 | 0.77 | 0.048 | 0.545", "0.50 | 1.53 | 0.184 | 0.255", "0.75 | 2.30 | (0.370) | 0.066", "1.00 | 3.06 | (0.477) | 0.000", "1.37 | 4.19 | (0.650) | 0.155", "1.71 | 5.25 | (1.097) | 0.618", "2.06 | 6.30 | (1.876) | 1.419", "2.40 | 7.36 | (3.054) | 2.623"]}, "host_crystal": {"primitive_cell_Å": ["0.0000 0.0000 3.2007", "4.7596 0.0000 0.0000", "0.0000 4.7596 0.0000"], "supercell_matrix": [[-2, 2, -1], [2, -1, -2], [-2, -2, 1]], "nearest_image_Å": 12.4, "means_over_directions_in_r²SCAN": {"optical_permittivity": 4.12, "static_permittivity": 11.2, "mean_longitudinal_optical_phonon_meV": 79}, "masses_of_one_band_and_valley_in_HSE06": {"electron": {"density_of_states": 0.23, "harmonic_mean": 0.23}, "hole": {"density_of_states": 1.4, "harmonic_mean": 1.4}}}, "notes_on_the_results": {"notes_with_values_in_HSE06_unless_they_name_another_method": ["This Ca_Sn(+2) lies 0.13 eV above the lowest that was found at that charge, and so is metastable. The level between the two charges' lowest states is at 0.12 eV from the valence band's edge.", "Ca_Sn(+2) has opposed moments, and may be a broken-symmetry stand-in for its true spin state.", "In the search for starts Ca_Sn(+1) had another spin within 0.1 eV, so its spin is undecided.", "In HSE06 the level lies outside the gap, so one of the two charges would give up its carrier to a band.", "In HSE06, DD-r²SCAN and HISS Ca_Sn(+1) changes its electronic state on the way to the conduction band, probably as its remaining hole hops to the carrier's atom. Its curve is extended from before that change.", "In HSE06 the curves leave out one or more points at or between the minima, from where the energy or slope breaks from their trend, so barriers beyond that are less sure.", "In r²SCAN a carrier spread over the cell on relaxing, so there are no values."]}, "run_times": ["HSE06 relaxation and search for lower electronic states in our DFT code, 4 runs (120 atoms): 23 to 39 s each on one H100.", "HSE06 in our DFT code: both charges' relaxations, the points of both curves, and the searches for lower electronic states (120 atoms): 224 s on one H100.", "HSE06 relaxation of the perfect supercell, and band edges in the primitive cell, in our DFT code (120 atoms): 16 s on one H200.", "HSE06 electron–phonon couplings with the band edges in our DFT code (120 atoms): 86 s on one H100.", "DD-r²SCAN in our DFT code: both charges' relaxations, the points of both curves, and the searches for lower electronic states (120 atoms): 275 s on one H100.", "DD-r²SCAN relaxation of the perfect supercell, and band edges in the primitive cell, in our DFT code (120 atoms): 12 s on one H200.", "HISS in our DFT code: both charges' relaxations, the points of both curves, and the searches for lower electronic states (120 atoms): 265 s on one H100.", "HISS relaxation of the perfect supercell, and band edges in the primitive cell, in our DFT code (120 atoms): 22 s on one H200.", "r²SCAN in our DFT code: both charges' relaxations, the points of both curves, and the searches for lower electronic states (120 atoms): 1,020 s on 32 vCPUs (AMD EPYC 9755).", "r²SCAN relaxation of the perfect supercell, and band edges in the primitive cell, in our DFT code (120 atoms): 14 s on 32 vCPUs (Intel Xeon)."]}